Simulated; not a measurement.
{"formula": "BaAlTaO5", "space_group": "C2/c", "property": "elastic stiffness", "method": {"name": "r²SCAN, from the stresses under strains of about 1% with the atoms relaxed, at 0 K", "program": "dft", "known_error": "In our tests of r²SCAN on semiconductors and insulators without moments, the bulk modulus was typically 6% from the measured one (167 crystals), and the shear modulus 4%, mostly too high (57)."}, "notes": ["The constants are the independent ones, in Voigt's notation, with x along a and y in the plane of a and b.", "The values leave out spin–orbit coupling.", "The remaining notes are on the crystal's structure and ground state.", "In a wide-gap oxide of Ti, V, Nb, Ta, Mo or W, the gap in r²SCAN is typically 0 to 15% below the measured edge of absorption, by our tests."], "structure": {"cell": {"a": 7.047, "b": 9.353, "c": 7.521, "beta": 114.51}, "sites": [["Ba", "4e", 0, 0.3323, 0.25], ["Al", "4e", 0, 0.6897, 0.25], ["Ta", "4a", 0, 0, 0], ["O", "4e", 0, 0.056, 0.25], ["O", "8f", 0.0854, 0.1986, 0.6051], ["O", "8f", 0.2043, 0.4282, 0.8985]], "relaxed_in": "r²SCAN", "starting_structure": "a calculated one from the Alexandria database"}, "values": {"bulk_modulus_GPa": null, "shear_modulus_GPa": null, "young_modulus_GPa": null, "poisson_ratio": null, "elastically_stable": false, "density_g_per_cm3": 6.26}, "ground_state": {"method": "r²SCAN", "program": "dft", "energy_above_hull_meV_per_atom": 39, "magnetic_order": "none"}, "notes_on_the_results": {"notes": ["The crystal is mechanically unstable, and has no moduli: a strain in the proportions ε₄ = 1, ε₆ = −0.3 lowers its energy."]}, "run_times": {"this_property": ["r²SCAN relaxation in a fixed cell for the elastic constants, 9 runs (16 atoms, 84 k-points): from 8 s (1 step) to 19 s (5 steps) on 16 vCPUs (AMD EPYC), summing to 2.1 min."]}}